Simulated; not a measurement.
{"formula": "Ca3SiO5", "space_group": "P6_3mc", "property": "Bader charges", "method": {"name": "r²SCAN, with Bader's analysis of the density", "program": "our DFT code", "known_error": "In our tests on over 100 crystals, our DFT code's and VASP's mean charges of an element differed by 0.01 e in the median, and by about 0.3 e at most, in perchlorates, where our DFT code's match a calculation with all the electrons."}, "notes": ["Sites are numbered by element in the order of the structure's list, and are given only where an element's atoms differ by 0.05 e or more.", "A Bader charge is not an oxidation state: in a salt it's usually smaller, and in an alloy it also counts how the atoms share the space.", "Our own script averages the atoms' charges, and gives any maximum of the density on a bond between two like atoms of a non-metal or metalloid to those atoms.", "The remaining notes are on the crystal's structure and ground state.", "The gap in r²SCAN is typically 20 to 30% too narrow, by our tests."], "structure": {"cell": {"a": 7.193, "c": 5.464}, "sites": [["Ca", "6c", 0.1511, 0.8489, 0], ["Si", "2b", "1/3", "2/3", 0.464], ["O", "2a", 0, 0, 0.2573], ["O", "2b", "1/3", "2/3", 0.161], ["O", "6c", 0.2095, 0.7905, 0.5631]], "relaxed_in": "r²SCAN", "starting_structure": "a calculated one from the Materials Project"}, "values": {"mean_charges_e": {"Ca": 1.58, "Si": 3.3, "O": -1.61}, "charges_of_unlike_sites_e": {"O1": -1.46, "O2": -1.65, "O3": -1.64}, "mean_basin_volumes_Å3": {"Ca": 12.2, "Si": 2.9, "O": 16.6}}, "ground_state": {"method": "r²SCAN", "program": "our DFT code", "energy_above_hull_meV_per_atom": 28, "magnetic_order": "none"}, "notes_on_the_results": {"notes": ["The remaining notes are on the crystal's structure and ground state.", "Another structure of this formula, one from the Materials Project in space group P-1, lies 12 meV per atom below the crystal."]}, "run_times": {"this_property": ["Our DFT code, r²SCAN single point with Bader charges (18 atoms, 189 k-points): 22 s on 4 vCPUs (Intel Xeon)."]}}